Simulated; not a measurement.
{"material": "TaIr on AlN(000-1)", "family": "contacts to nitride semiconductors", "design": {"semiconductor": "AlN", "face": "(000-1)", "contact": "TaIr"}, "name": "TaIr on AlN(000-1)", "semiconductor": "AlN", "semiconductor_face": "(000-1)", "contact": "TaIr", "contact_structure": "relaxed from COD 1523600", "contact_space_group": "Pmma", "spin": "none, so any magnetic order is left out", "terminating_element": null, "segregated_element": null, "method": "Periodic cells of alternating semiconductor and contact, each with two interfaces and its own orientation of the contact, which takes the strain. The learned potential PET-MAD chose each cell's endings and arrangement. Our DFT code then relaxed all but the semiconductor's middle in r²SCAN (PAW, 480 eV). A barrier joins r²SCAN's Fermi level to the bulk's HSE06 band edges through the electrostatic potential in that middle, with spin–orbit coupling in the valence edge. It is the named face's, and the interface energy is the mean of that face's and the opposite one's. The interface energy is against the bulk semiconductor and the strained contact, whose strain energy is the learned potential's, at the chemical potentials given, which are in the middle of any range that is left free, and against the pure element for any added atoms. That with no reservoir has each cell at the potentials that favour it least, of those that the two crystals allow. A relaxation has settled once its forces are under 0.12 eV/Å and the next step promises under 0.03 eV, or once they are under 0.35 eV/Å and two steps have gained under 0.03 eV.", "check_against_measurements": {"summary": "This method failed its comparison with measurements on such contacts. Against published electron barriers of 13 contacts on GaN and AlN, it was 1.16 eV off (root mean square), though studies of n-type and p-type layers differ by more than that among themselves. Within one study, the difference between two contacts was 1.00 eV off, which is worse than the 0.42 eV of predicting none. AlGaN₂, BN, most compounds and interface energies are unchecked. That comparison came before the search was made to favour stoichiometric faces, and a rerun of most of its cases was still worse than predicting none. The calculated gaps of GaN and AlN are 3.15 and 5.61 eV, against a measured 3.43 (Liu et al., MRS Proceedings) and 6.02 (Physical Review B 82, 075208, 2010). So these values are this method's, and aren't known to be a real contact's.", "properties": {}}, "notes": ["with one cell, the barrier is that of the arrangement found, and another search could give a different one", "on this polar face the barrier is rough, as the potential's slope in the semiconductor's middle is followed in a straight line to the face", "every interface is clean and at 0 K; the search lets the outer 3 to 4 Å of each crystal mix, which for a reactive metal can take up most or all of the contact, as that may be only 11 Å thick", "the search is short and can miss the lowest arrangement, and the barriers have no image lowering or band bending", "the k-mesh is shifted to leave out the zone's centre, so states at a band's very edge aren't sampled; a negative barrier means that the Fermi level lies in the band, and its size is rough", "VASP supplied the band edges' small steps from the k-mesh to the true extrema, and the spin–orbit shift", "in choosing the cells, any more or less N than a stoichiometric face has was priced at whichever end of the semiconductor's range of chemical potentials favours it least", "the search could add or remove outer atoms, so the element that meets the contact needn't be the one that usually ends this face"], "electron_barrier_eV": 2.81, "hole_barrier_eV": 2.8, "hse06_band_gap_eV": 5.61, "interface_energy_J_per_m2": 2.02, "interface_energy_with_no_reservoir_J_per_m2": 2.02, "values_are": "means over the cells", "cells_without_a_result": 0, "barrier_standard_error_eV": 0.27, "barrier_standard_error_is": "from the 0.27 eV by which such a contact's cells usually scatter", "chemical_potentials_against_the_elements_eV": {"Al": -1.63, "N": -1.63, "Ta": -0.64, "Ir": -0.64}, "cells": [{"contact_face": "(100)", "contact_strains_percent": [-3.5, -6.0], "area_angstrom2": 25.1, "formula": "Al27Ir12N27Ta12", "electron_barrier_eV": 2.81, "hole_barrier_eV": 2.8, "interface_energy_J_per_m2": 2.02, "rough_electron_barrier_at_the_opposite_face_eV": 2.33, "k_mesh": [6, 6, 1], "largest_force_eV_per_angstrom": 0.109, "relaxation_settled": true, "thickest_mixed_layer_angstrom": 0.0, "contact_atoms": 24, "contact_atoms_over_3.6_angstrom_from_the_semiconductors": 16, "structure_from_the_learned_potential": {"lattice_angstrom": [[4.659, 2.69, 0.0], [-4.659, 2.69, 0.0], [-0.912, 0.437, 37.652]], "species": ["Ta", "Ta", "Ir", "Ir", "Ir", "Ta", "Ta", "Ir", "Al", "Al", "Al", "N", "N", "N", "Al", "Al", "Al", "N", "N", "N", "Al", "Al", "Al", "N", "N", "N", "Al", "Al", "Al", "N", "N", "N", "Al", "Al", "Al", "N", "N", "N", "Al", "Al", "Al", "N", "N", "N", "Al", "Al", "Al", "N", "N", "N", "Al", "Al", "Al", "N", "N", "N", "Al", "Al", "Al", "N", "N", "N", "Ta", "Ta", "Ir", "Ir", "Ir", "Ir", "Ta", "Ta", "Ta", "Ta", "Ir", "Ir", "Ir", "Ir", "Ta", "Ta"], "cartesian_positions_angstrom": [[1.727, 0.876, -15.504], [-0.602, 2.222, -15.428], [1.779, 3.511, -14.844], [4.128, 2.211, -14.841], [-1.731, 2.873, -12.972], [0.566, 4.099, -12.571], [3.016, 2.958, -12.544], [0.668, 1.492, -12.883], [-1.596, 2.726, -10.419], [1.501, 2.621, -10.207], [0.038, 0.063, -10.17], [3.084, 3.592, -9.731], [-0.013, 3.596, -9.71], [-3.08, 3.575, -9.575], [3.098, 3.595, -7.763], [-0.009, 3.584, -7.757], [-3.09, 3.58, -7.699], [4.647, 2.687, -7.192], [-1.538, 2.679, -7.166], [1.551, 2.702, -7.184], [-1.546, 2.685, -5.256], [-0.005, -0.002, -5.267], [1.553, 2.696, -5.264], [1.552, 0.896, -4.699], [-1.553, 0.894, -4.685], [0.001, 3.588, -4.687], [1.553, 0.897, -2.781], [-1.553, 0.897, -2.781], [0.0, 3.586, -2.781], [-1.553, 2.69, -2.193], [0.0, 0.0, -2.193], [1.553, 2.69, -2.193], [-1.553, 2.69, -0.294], [0.0, 0.0, -0.294], [1.553, 2.69, -0.294], [1.553, 0.897, 0.294], [-1.553, 0.897, 0.294], [0.0, 3.586, 0.294], [1.553, 0.897, 2.193], [-1.553, 0.897, 2.193], [0.0, 3.586, 2.193], [-1.553, 2.69, 2.781], [0.0, 0.0, 2.781], [1.553, 2.69, 2.781], [-1.553, 2.691, 4.684], [0.002, -0.0, 4.668], [1.555, 2.69, 4.668], [1.544, 0.901, 5.282], [-1.551, 0.889, 5.279], [0.009, 3.589, 5.279], [3.111, 3.57, 7.164], [0.018, 3.591, 7.164], [1.532, 0.909, 7.17], [-1.561, 2.695, 7.702], [-0.001, 5.366, 7.818], [1.565, 2.698, 7.818], [-1.567, 2.698, 9.535], [-0.021, 5.316, 9.73], [1.598, 2.741, 9.731], [1.548, 0.898, 10.253], [-1.493, 0.986, 10.284], [-0.048, 3.489, 10.286], [-0.393, 2.015, 12.038], [-2.735, 3.372, 12.284], [2.022, 3.344, 12.884], [-0.331, 4.644, 12.882], [-1.496, 2.649, 14.629], [0.802, 1.32, 14.607], [3.225, 2.6, 15.221], [0.905, 3.961, 15.221], [-3.282, 3.676, 17.152], [-0.955, 2.333, 17.167], [1.444, 3.641, 17.8], [-0.886, 4.986, 17.801], [-2.094, 2.994, 19.648], [0.237, 1.649, 19.613], [0.298, 4.29, 20.245], [2.638, 2.963, 20.243]]}, "structure_relaxed_in_r2scan": {"lattice_angstrom": [[4.659, 2.69, 0.0], [-4.659, 2.69, 0.0], [-0.81, -0.108, 37.628]], "species": ["Ta", "Ta", "Ir", "Ir", "Ir", "Ta", "Ta", "Ir", "Al", "Al", "Al", "N", "N", "N", "Al", "Al", "Al", "N", "N", "N", "Al", "Al", "Al", "N", "N", "N", "Al", "Al", "Al", "N", "N", "N", "Al", "Al", "Al", "N", "N", "N", "Al", "Al", "Al", "N", "N", "N", "Al", "Al", "Al", "N", "N", "N", "Al", "Al", "Al", "N", "N", "N", "Al", "Al", "Al", "N", "N", "N", "Ta", "Ta", "Ir", "Ir", "Ir", "Ir", "Ta", "Ta", "Ta", "Ta", "Ir", "Ir", "Ir", "Ir", "Ta", "Ta"], "cartesian_positions_angstrom": [[1.955, 1.252, -15.571], [-0.361, 2.612, -15.45], [2.056, 3.906, -14.917], [4.344, 2.571, -14.884], [-1.487, 3.248, -12.955], [0.851, 4.571, -12.685], [3.257, 3.293, -12.429], [0.901, 1.928, -13.06], [-1.605, 2.735, -10.398], [1.413, 2.578, -10.347], [0.021, -0.096, -10.127], [3.054, 3.529, -9.818], [-0.051, 3.486, -9.595], [-3.118, 3.544, -9.598], [3.066, 3.552, -7.823], [-0.027, 3.521, -7.73], [-3.113, 3.551, -7.733], [4.62, 2.656, -7.197], [-1.578, 2.626, -7.158], [1.547, 2.658, -7.162], [-1.566, 2.657, -5.265], [-0.021, -0.018, -5.282], [1.549, 2.672, -5.266], [1.539, 0.875, -4.688], [-1.562, 0.874, -4.67], [-0.011, 3.568, -4.688], [1.553, 0.897, -2.781], [-1.553, 0.897, -2.781], [0.0, 3.586, -2.781], [-1.553, 2.69, -2.193], [0.0, 0.0, -2.193], [1.553, 2.69, -2.193], [-1.553, 2.69, -0.294], [0.0, 0.0, -0.294], [1.553, 2.69, -0.294], [1.553, 0.897, 0.294], [-1.553, 0.897, 0.294], [0.0, 3.586, 0.294], [1.553, 0.897, 2.193], [-1.553, 0.897, 2.193], [0.0, 3.586, 2.193], [-1.553, 2.69, 2.781], [0.0, 0.0, 2.781], [1.553, 2.69, 2.781], [-1.554, 2.692, 4.695], [-0.002, 0.001, 4.678], [1.552, 2.693, 4.678], [1.542, 0.904, 5.264], [-1.552, 0.891, 5.27], [0.006, 3.591, 5.27], [3.109, 3.574, 7.176], [0.015, 3.594, 7.176], [1.528, 0.914, 7.165], [-1.569, 2.702, 7.678], [0.001, 5.373, 7.79], [1.562, 2.696, 7.79], [-1.605, 2.724, 9.53], [-0.024, 5.332, 9.729], [1.586, 2.741, 9.729], [1.538, 0.91, 10.248], [-1.503, 0.999, 10.23], [-0.06, 3.499, 10.23], [-0.468, 2.071, 11.976], [-2.802, 3.418, 12.347], [1.931, 3.428, 12.93], [-0.441, 4.696, 12.924], [-1.574, 2.715, 14.656], [0.706, 1.393, 14.642], [3.153, 2.647, 15.277], [0.847, 4.034, 15.272], [-3.173, 3.65, 17.136], [-0.853, 2.29, 17.154], [1.57, 3.608, 17.809], [-0.765, 4.925, 17.792], [-1.972, 2.955, 19.627], [0.356, 1.6, 19.584], [0.415, 4.227, 20.249], [2.773, 2.936, 20.202]]}}], "run_times": ["structure search with the learned potential PET-MAD (78 atoms): 479 s on 16 vCPUs (AMD EPYC).", "r²SCAN relaxation in our DFT code (78 atoms): 312 s on 16 vCPUs (Intel Xeon).", "r²SCAN single point in our DFT code (78 atoms): 246 s on 16 vCPUs (Intel Xeon)."]}